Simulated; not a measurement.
{"formula": "LaCuS2", "space_group": "P2_1/c", "property": "band gap", "method": {"name": "HSE06, without phonons or spin–orbit coupling, but for the values that name the coupling", "program": "dft", "known_error": "In our tests on 80 compounds of Cu or Ag, HSE06 missed the measured gap by 0.35 eV on average, and was usually too narrow."}, "structure": {"cell": {"a": 6.617, "b": 7.311, "c": 6.929, "beta": 98.06}, "sites": [["La", "4e", 0.1899, 0.0534, 0.3011], ["Cu", "4e", 0.4257, 0.6609, 0.4498], ["S", "4e", 0.0921, 0.726, 0.4984], ["S", "4e", 0.4155, 0.1173, 0.7249]], "relaxed_in": "r²SCAN", "starting_structure": "a measured one from the Crystallography Open Database"}, "values": {"band_gap_eV": 2.19, "gap_type": "direct", "valence_top_at": "Γ", "conduction_bottom_at": "Γ", "least_direct_gap_eV": 2.19, "band_gap_with_spin_orbit_eV": 2.18}, "ground_state": {"method": "r²SCAN", "program": "dft", "energy_above_hull_meV_per_atom": 0, "band_gap_eV": 1.54, "magnetic_order": "none"}, "notes_on_the_results": {"notes": ["The gap with spin–orbit coupling is HSE06's, less the 0.01 eV that the coupling takes from the gap in r²SCAN on this structure."]}, "run_times": {"this_property": ["HSE06 single point (16 atoms, 36 k-points): 81 s on 16 vCPUs (AMD EPYC).", "r²SCAN+SOC single point with band energies (16 atoms, 36 k-points, with a search for the band edges): 4.5 min on 16 vCPUs (AMD EPYC).", "Together these used 94 vCPU-minutes.", "Of these, the runs added for a study of the band edges with spin–orbit coupling used 73 vCPU-minutes."]}}